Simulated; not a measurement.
{"formula": "Ga7AlP8", "space_group": "F-43m", "property": "point defect", "of": {"defect": "Mg on Al's site"}, "method": {"name": "r²SCAN supercell at one k-point, searched from several starting structures in PBEsol, corrected for its size, and set against HSE06's band edges", "program": "VASP 6.6.1, with our DFT code for the band edges and the permittivity, and pydefect 0.10.1 for the correction", "known_error": "Twenty-four acceptors' levels were 0.26 eV from measured ones on average, and mostly too deep; formation energies were 0.5 eV off for Schottky and Frenkel pairs, nearly all in halides, and a like calculation of neutral oxygen vacancies was 0.8 eV off."}, "notes": ["Charges from +1 to −1 were calculated, in a supercell of 64 atoms whose images lie 10.9 Å apart. There, at one mean-value k-point, away from Γ, VASP relaxed eight defect structures with PBEsol, and then, with r²SCAN, the best at each charge that the defect held. A relaxation stops, often at its first step in the second functional, once it is predicted to gain under 4 meV more in the first or 8 meV in the second, and that gain is counted. One that runs out of steps may have up to 50 meV left. The size correction (after Kumagai and Oba) uses a static permittivity of 11.2.", "Only the nearest neighbours are listed, so longer bonds may be left out.", "The remaining notes are on the crystal's structure and ground state.", "The gap in r²SCAN is typically 20 to 30% too narrow, by our tests."], "caution": "Some of these results are doubtful; see the notes after them.", "structure": {"cell": {"a": 10.912}, "sites": [["Ga", "4a", 0, 0, 0], ["Ga", "24g", 0.0001, 0.25, 0.25], ["Al", "4b", 0.5, 0.5, 0.5], ["P", "16e", 0.375, 0.375, 0.375], ["P", "16e", 0.875, 0.875, 0.875]], "relaxed_in": "r²SCAN", "starting_structure": "an ordered model of a disordered alloy, made by putting other elements into a structure from the Materials Project or the Crystallography Open Database and relaxing it with the learned potential PET-OMat"}, "values": {"host_band_gap_eV": 2.27, "stable_charges": [0, -1], "transition_levels": [{"charges": "0/-1", "above_valence_band_eV": 0.07, "below_conduction_band_eV": 2.2, "kind": "shallow acceptor"}], "formation_energy_with_fermi_level_at_valence_band_top_eV": {"0": 1.54, "-1": 1.61}, "formation_energy_with_fermi_level_in_mid_gap_eV": 0.48, "growth_for_these_energies": {"favours_the_defect": "most", "chemical_potentials_from_elements_at_0_K_eV": {"Mg": -1.25, "Al": -1.3}, "in_equilibrium_with": ["solid GaP from the Materials Project", "solid Mg₃P₂ from the Materials Project", "solid MgP₄ from the Materials Project"]}}, "ground_state": {"method": "r²SCAN", "program": "our DFT code", "energy_above_hull_meV_per_atom": 2, "magnetic_order": "none"}, "notes_on_the_results": {"notes": ["Aligned by the mean electrostatic potential, HSE06's valence-band top lies 0.26 eV below r²SCAN's, and its conduction-band bottom 0.14 eV above r²SCAN's, whose gap is 1.87 eV with the supercell's settings. Unless it is said below, a deep level stays put while those edges move, so its depth changes by that edge's shift.", "The level (0/−1) is shallow: no deeper state of its hole was found by a search that began in PBEsol, and a hydrogen-like model with a calculated band mass of 0.61 free-electron masses binds it by roughly 0.066 eV.", "At a charge of −1, it has 4 P at 2.45 Å, where Al had 4 P at 2.36 Å.", "These energies put the crystal 2 meV per atom above its competing phases of other formulas, which is within the functional's error, so it is taken as level with them, which narrows the chemical potentials' range or fixes them.", "With the Fermi level at the valence-band top, the formation energy is 2.72 eV at a charge of +1. By these runs that charge is never stable, and in a larger cell the defect may not keep it.", "With the Fermi level less than 0.66 eV below the conduction-band bottom its energy is below zero, so it would form until it had pushed the Fermi level back."]}, "run_times": {"this_property": ["Our DFT code, r²SCAN single point (16 atoms, 3×3×3 k-mesh): 6 s on 4 vCPUs (AMD EPYC).", "Our DFT code, HSE06 single point with band energies (16 atoms, 3×3×3 k-mesh, bands at 2 k-points): 29 s on 16 vCPUs (AMD EPYC).", "Our DFT code, r²SCAN single point with band energies (16 atoms, 4×4×4 k-mesh, bands at 4 k-points): 12 s on 4 vCPUs (AMD EPYC).", "Our DFT code, r²SCAN DFPT Γ-point phonons, permittivity and Born charges with their ground state (16 atoms, 4×4×4 k-mesh, 4×4×4 k-mesh for the density and further k-points of its own for the field's response): 49 s on 16 vCPUs (AMD EPYC).", "pydefect, finite-size charge corrections, 7 runs: 2 to 3 s each on 4 vCPUs, summing to 15 s.", "Its runs, timed or not, include those on the perfect crystal, and any on an element, but not those behind its hull of competing phases."]}}